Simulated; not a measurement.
{"formula": "Sr2LaPaN4", "space_group": "P2/m", "property": "effective masses", "method": {"name": "r²SCAN without spin–orbit coupling or phonons, as the bare bands' conductivity masses, averaged over each edge's carriers at 300 K", "program": "The DFT code and BoltzTraP2 26.3.1", "known_error": "We have no test on f bands, whose masses depend strongly on the functional."}, "notes": ["A carrier's mass is the harmonic mean over directions.", "The distance to the next band is the least at one k-point, among the states within 0.1 eV of the edge.", "In reality an actinide's 5f bands are much changed by spin–orbit coupling and by correlation, which are left out, so the figures for any edge that is made of them are only a rough guide.", "Coordinates of k are in the reciprocal axes of the conventional cell.", "The remaining notes are on the crystal's structure and ground state.", "Few compounds of Pa have been made, so a missing competing phase is likelier than usual.", "With spin–orbit coupling a gap in r²SCAN is usually too narrow, so it needn't be nearer the real one than the gap without."], "caution": "Some of these results are doubtful; see the notes after them.", "values": {"electron_mass_mₑ": 0.54, "electron_masses_by_direction_mₑ": {"at 2° from the normal to the bc plane": 0.46, "along b": 0.58, "at 2° from c": 0.62}, "electron_density_of_states_mass_mₑ": 0.67, "effective_density_of_conduction_states_at_300_K_per_cm3": 1.4e+19, "conduction_bottom_at": "zone-boundary point k = (0.5, 0.5, −0.5)", "distance_to_the_next_conduction_band_eV": 0.39, "hole_mass_mₑ": 1.0, "hole_masses_by_direction_mₑ": {"at 6° from [10−1]": 0.41, "at 6° from [101]": 3.2, "along b": 4.2}, "hole_density_of_states_mass_mₑ": 1.6, "effective_density_of_valence_states_at_300_K_per_cm3": 5.1e+19, "valence_top_at": "Γ", "distance_to_the_next_valence_band_eV": 0.17}, "structure": {"cell": {"a": 6.389, "b": 3.69, "c": 6.394, "beta": 109.61}, "sites": [["Sr", "1a", 0, 0, 0], ["Sr", "1f", 0, 0.5, 0.5], ["La", "1e", 0.5, 0.5, 0], ["Pa", "1g", 0.5, 0, 0.5], ["N", "2m", 0.2955, 0, 0.7275], ["N", "2n", 0.2895, 0.5, 0.2798]], "relaxed_in": "r²SCAN", "starting_structure": "a calculated one from the Alexandria database"}, "ground_state": {"method": "r²SCAN", "program": "dft", "energy_above_hull_meV_per_atom": 23, "magnetic_order": "none"}, "notes_on_the_results": {"notes": ["HSE06 puts the conduction bottom at Γ, so the electrons' masses may differ from these.", "The remaining notes are on the crystal's structure and ground state.", "At its size, the gap in r²SCAN is typically 20 to 40% too narrow, by our tests, and can be under half the real one."]}, "run_times": {"this_property": ["r²SCAN single point with band energies (8 atoms, 144 k-points, bands at 113 k-points): 20 s on 4 vCPUs (Intel Xeon).", "r²SCAN single point with band energies, 4 runs (8 atoms, 144 k-points): from 4 s (bands at 295 k-points) to 12 s (bands at 320 k-points) on 16 vCPUs, summing to 34 s.", "BoltzTraP2, band interpolation and Boltzmann transport (8 atoms, 6 bands, 631 irreducible k-points): 11 s on 4 vCPUs (Intel Xeon).", "Together these used 11 vCPU-minutes."]}}